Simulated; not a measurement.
{"title": "GeBr₂ leaving (*Ge)₂(*GeBr)GeBr, with its neighbour's Br, on bare Ge(100), with buckled dimers (p(2×2)) (after 1 Br₂)", "sort": "elimination of a divalent product", "process": "chemical etching, by neutral molecules or atoms in a vacuum, with no ions, light or solvent", "equation": "(*Ge)₂(*GeBr)GeBr → the surface without it + GeBr₂(g)", "notation": "A star marks an atom that is bound to the rest of the solid, a dot a dangling bond, and (g) one molecule or atom in the gas.", "surface": "bare Ge(100), with buckled dimers (p(2×2)). The surface had already been through *Ge + *Ge + Br₂(g) → *Ge–Br + *Ge–Br. Each earlier step gave the lowest such product that a search found, whatever its barrier.", "series": [{"series": "A surface atom takes its neighbour's end group and leaves with two (the earlier steps: 1 × Br₂; the group that moves: Br)", "what_changes": "the surface and its site", "here": "bare Ge(100), with buckled dimers (p(2×2)); Ge"}, {"series": "A surface atom takes its neighbour's end group and leaves with two (the surface: bare Ge(100), with buckled dimers (p(2×2)); the earlier steps: 1 × X₂; the group that moves: X; the atom: Ge)", "what_changes": "the halogen X", "here": "Br"}], "method": {"slab": "The slab was cut from the bulk crystal, with 7 atomic layers and an H-capped back. The lowest 2 layers and their H are held. For this record DFT relaxed all but the 32 held atoms of the slab's 74 (Ge₅₆H₁₆Br₂), in a periodic cell of 11.31 by 11.31 Å at 90° (1.28 nm²) that is 25 Å high.", "dft": "Plane-wave PAW DFT, with a cutoff of 510 eV (around which the plane waves fade out), a 2×2 mesh of k-points shifted from Γ by 0.5 and 0.5 of a step, Gaussian smearing of 0.01 eV and a dipole correction. Each gas is one molecule in a box, at the same cutoff. Structures were converged on r²SCAN+rVV10's own forces, to 0.03 eV/Å unless a doubt says otherwise, by our optimiser, in which a learned potential only chooses the next point. Each energy is then a single point with a search for lower electronic states, magnetic ones included. The values in HSE06-D3(BJ), rev-vdW-DF2 and RPBE are such single points on r²SCAN+rVV10's structures, and not those methods' own minima or saddles. RPBE has no dispersion term, so can put a state that dispersion binds, as it does a large adsorbed molecule, far too high.", "search": "Paths were searched with the potential PET-MAD (PET-MAD-S 1.6, learned from r²SCAN without spin), with D3(BJ) added. From 3 choices of reacting atoms it relaxed 103 poses with the bonds half made, tried to climb from 13 of them to saddles, and drove the bonds from 26 other starts, and found 3 paths, repeats included. The choices were of these sorts: directly; with the two other neighbours drawn together; with the giver drawn towards the vacancy. 3 of the lowest paths were then tried in DFT. The record gives the lowest, preferring those without side reactions. Each saddle has a negative curvature in DFT, and was followed down on both sides. A lower path, or another reaction altogether, may exist. Beside those counts, a second search from 26 new starts, with another learned potential, offered DFT two further paths. The path that is given came from it. The lowest product was also sought by a second search, from new starts.", "zero_point_terms": "They are harmonic, from the vibrations of 14 atoms at and around the reacting bonds, with all the others held.", "warnings": "The optimiser's points go through the program's interface for dynamics, which can warn of a trajectory's energy whenever the search jumps to an unrelated structure. A real change of electronic state at a given structure shows against its single point, and is then listed as a doubt."}, "known_errors": ["Against seven measured activation energies of eliminations from silanes, halodisilanes and germanes in the gas, r²SCAN+rVV10 with zero-point terms was off by 0.18 eV on average (8%), and missed our mark on the changes between like reactions (0.28 eV off, or about 100% of their mean size). On those molecules ωB97M-V (7%) and CCSD(T) (5%) met our marks. Taking SiF₂, SiCl₂, GeCl₂ or GeBr₂ out of a whole dimer on a perfect (100) terrace needed about twice the energy that their measured desorption temperatures imply (2.1 eV or 93% more, for an assumed prefactor of 10¹⁴ per second), which missed our mark, so a real face probably loses them by another route.", "In a random 44 steps with a whole barrier, a harder search from another seed moved that by a mean 0.04 eV (3%), and lowered no highest saddle by over 0.05 eV, but in two it found only a barrier 0.3 or 0.5 eV (5 or 48%) higher. Of eight with a partial or stray path, it lowered one by 1.05 eV (75% of those barriers' mean). Of 11 with no barrier, it gave a saddle in one. ", "Energies are electronic ones, extrapolated to no smearing, with no zero-point, thermal or entropy terms and no spin–orbit coupling. They hold for this slab and coverage, and the slab's size wasn't varied for this case.", "A surface that earlier steps prepared may not be in its lowest form. "], "doubts": ["This takes an atom from a perfect terrace, and leaves its neighbour stranded beside the vacancy. On a real face that neighbour can move away, and atoms at steps and defects can leave first, which weren't calculated.", "The p(2×2) buckling stands in for the real face's closely related c(4×2).", "Some of these results are doubtful; see the notes after them."], "reacting_bonds": {"mechanism_searched": "The reacting Ge atom takes Br from a neighbour to which it's bonded, and parts from all three of its neighbours. It may rest on others before it desorbs.", "site_and_mechanism": "directly", "bonds_to_form": ["Ge50–Br74"], "bonds_to_break": ["Ge53–Br74", "Ge50–Ge42", "Ge50–Ge47", "Ge50–Ge53"]}, "outcome": "One saddle was found on the path. After that the atoms had to be dragged into the product's bonding, and fell out of it when they were let go, so the path's end is no minimum. The path's end lies 2.09 eV above the saddle, so the whole step needs more than its barrier. The step's largest rise is from the surface before the step to the products apart.", "values": [{"quantity": "barrier, for a part of the step", "definition": "The energy of the saddle less that of the surface before the step.", "eV": {"r²SCAN+rVV10": 1.57, "HSE06-D3(BJ)": 1.64, "rev-vdW-DF2": 1.3, "RPBE": 1.49}, "agreement": "The slab's 3 methods with dispersion span 0.34 eV, or 22% of r²SCAN+rVV10's value.", "zero_point_term_to_add_eV": {"r²SCAN+rVV10": -0.02}}, {"quantity": "largest rise", "definition": "Each method's own largest rise from one state to a later one, between the reactants and the products, among the states that it calculated. In r²SCAN+rVV10 it's from the surface before the step to the products apart.", "eV": {"r²SCAN+rVV10": 3.99, "HSE06-D3(BJ)": 4.34, "rev-vdW-DF2": 3.08, "RPBE": 2.42}, "agreement": "The slab's 3 methods with dispersion span 1.26 eV, or 32% of r²SCAN+rVV10's value.", "zero_point_term_to_add_eV": {"r²SCAN+rVV10": -0.08}}, {"quantity": "reaction energy", "definition": "The energy of the products apart less that of the surface before the step. It's negative where the step releases energy. The surface after is the lowest of 3 relaxed forms.", "eV": {"r²SCAN+rVV10": 3.99, "HSE06-D3(BJ)": 4.34, "rev-vdW-DF2": 3.08, "RPBE": 2.42}, "agreement": "The slab's 3 methods with dispersion agree on the sign, and span 1.26 eV, or 32% of r²SCAN+rVV10's value. RPBE, without dispersion, has the same sign as r²SCAN+rVV10.", "zero_point_term_to_add_eV": {"r²SCAN+rVV10": -0.08}}], "notes": ["Where two minima follow each other on the path, the saddle between them wasn't located. They can differ in conformation or in bonding.", "A separate search over sites and conformers found no product of this equation alone that lies more than 0.05 eV below this path's.", "No rate is given, since the barrier or the vibrations that were calculated don't support one."], "states": {"about": "All of these are r²SCAN+rVV10's, unless a key names another method. An atom's number is its place in the cell, and a bonded neighbour is any atom within about 1.3 times the sum of the covalent radii, which at a saddle can be a mere contact. Energies count from the surface before the step, with any arriving gas far away. An imaginary wavenumber is from DFT's curvature along a direction that the optimiser's model gave, so its size is a lower limit. Bader's charges are left out where their basins were doubtful, and on a slab with covalent bonds between like atoms, where their signs can mislead. Löwdin's are on another scale, and are too positive by the electrons that their orbitals miss, as their mean shows. A slab's gap and edges are those of the whole thin slab at its k-points, surface states and underside included, so they aren't the material's own. Those points omit Γ, so they can overstate even the slab's gap, and serve only to compare states. Where a molecule has no bound empty level, its LUMO is a state of its box. The dipole is the whole cell's, and is positive where its positive end is on top.", "in_order": [{"state": "the surface before the step", "is": "a minimum", "energy_eV": 0.0, "lengths_Å": {"Ge50–Br74": 3.92, "Ge53–Br74": 2.34, "Ge50–Ge42": 2.46, "Ge50–Ge47": 2.46, "Ge50–Ge53": 2.53}, "bonded_neighbours_Å": {"Ge42": "Ge49 2.44, Ge50 2.46, Ge34 2.47, Ge37 2.49", "Ge47": "Ge55 2.44, Ge50 2.46, Ge39 2.47, Ge38 2.49", "Ge50": "Br73 2.33, Ge47 2.46, Ge42 2.46, Ge53 2.53", "Ge53": "Br74 2.34, Ge45 2.46, Ge46 2.46, Ge50 2.53", "Br74": "Ge53 2.34"}, "loewdin_charges_e": {"Ge42": -0.02, "Ge47": -0.02, "Ge50": 0.24, "Ge53": 0.22, "Br74": -0.19, "mean of all atoms": 0.03}, "gap_eV": {"r²SCAN+rVV10": 0.59, "HSE06-D3(BJ)": 0.95}, "band_edges_from_the_vacuum_eV": {"r²SCAN+rVV10": {"highest_filled": -5.48, "lowest_empty": -4.89}, "HSE06-D3(BJ)": {"highest_filled": -5.63, "lowest_empty": -4.68}}, "dipole_e_Å": -0.48}, {"state": "the path's start", "is": "a minimum", "energy_eV": 0.0, "lengths_Å": {"Ge50–Br74": 3.93, "Ge53–Br74": 2.34, "Ge50–Ge42": 2.46, "Ge50–Ge47": 2.46, "Ge50–Ge53": 2.53}}, {"state": "the saddle", "is": "a saddle", "energy_eV": 1.57, "lengths_Å": {"Ge50–Br74": 3.24, "Ge53–Br74": 3.19, "Ge50–Ge42": 2.43, "Ge50–Ge47": 2.44, "Ge50–Ge53": 2.52}, "angles_deg": {"Ge53–Br74–Ge50": 46, "Ge42–Ge50–Br74": 163, "Ge47–Ge50–Br74": 82, "Ge53–Ge50–Br74": 66}, "imaginary_wavenumber_per_cm": 86, "bonded_neighbours_Å": {"Ge42": "Ge50 2.43, Ge49 2.43, Ge34 2.44, Ge37 2.46", "Ge47": "Ge50 2.44, Ge39 2.46, Ge55 2.46, Ge38 2.48", "Ge50": "Br73 2.34, Ge42 2.43, Ge47 2.44, Ge53 2.52", "Ge53": "Ge46 2.46, Ge45 2.49, Ge50 2.52", "Br74": "none"}, "loewdin_charges_e": {"Ge42": -0.03, "Ge47": 0.0, "Ge50": 0.28, "Ge53": 0.22, "Br74": -0.33, "mean of all atoms": 0.03}, "gap_eV": {"r²SCAN+rVV10": 0.54, "HSE06-D3(BJ)": 0.89}, "dipole_e_Å": -0.58}, {"state": "intermediate 1", "is": "a minimum", "energy_eV": 0.2, "lengths_Å": {"Ge50–Br74": 4.75, "Ge53–Br74": 5.96, "Ge50–Ge42": 2.45, "Ge50–Ge47": 2.45, "Ge50–Ge53": 2.51}, "other_bonds_since_the_reactants": "Ge55–Br74 formed"}, {"state": "the path's end", "is": "no minimum, but the point to which the atoms were dragged", "energy_eV": 3.66, "lengths_Å": {"Ge50–Br74": 2.35, "Ge53–Br74": 6.1, "Ge50–Ge42": 5.21, "Ge50–Ge47": 4.37, "Ge50–Ge53": 4.71}}, {"state": "the surface after the step", "is": "a minimum", "bonded_neighbours_Å": {"Ge42": "Ge37 2.50, Ge49 2.51, Ge34 2.52", "Ge47": "Ge55 2.50, Ge39 2.50, Ge38 2.55", "Ge53": "Ge45 2.46, Ge46 2.49"}, "loewdin_charges_e": {"Ge42": -0.01, "Ge47": -0.03, "Ge53": 0.11, "mean of all atoms": 0.03}, "gap_eV": {"r²SCAN+rVV10": 0.17, "HSE06-D3(BJ)": 0.29}, "band_edges_from_the_vacuum_eV": {"r²SCAN+rVV10": {"highest_filled": -4.98, "lowest_empty": -4.81}, "HSE06-D3(BJ)": {"highest_filled": -5.01, "lowest_empty": -4.72}}, "dipole_e_Å": -0.17}, {"state": "the leaving gas", "is": "a molecule of GeBr₂", "lengths_Å": {"Ge50–Br74": 2.34}, "bonded_neighbours_Å": {"Ge50": "Br73 2.34, Br74 2.34", "Br74": "Ge50 2.34"}, "loewdin_charges_e": {"Ge50": 0.48, "Br74": -0.18, "mean of all atoms": 0.04}, "homo_lumo_gap_eV": {"r²SCAN+rVV10": 3.2, "HSE06-D3(BJ)": 3.9}}]}, "structures": {"about": "Positions in Å of the reacting groups and the atoms that hold them, with the vacuum along +z. The minima and saddles are r²SCAN+rVV10's. The slab is periodic in its plane, so two bonded atoms may be printed a cell apart.", "the path's start": "Ge34 5.64 8.49 12.70; Ge37 8.51 5.62 12.45; Ge38 11.35 8.46 12.45; Ge39 8.47 11.33 12.70; Ge42 7.13 7.00 13.99; Ge45 9.74 4.22 14.05; Ge46 12.75 7.23 14.05; Ge47 9.96 9.84 13.99; Ge49 6.36 4.87 14.88; Ge50 9.08 7.89 15.20; Ge53 10.87 6.10 15.16; Ge55 12.10 10.61 14.88; Br73 8.46 8.50 17.37; Br74 11.40 5.57 17.37", "the saddle": "Ge34 5.63 8.52 12.60; Ge37 8.53 5.63 12.44; Ge38 11.29 8.47 12.45; Ge39 8.47 11.37 12.68; Ge42 7.06 7.00 13.85; Ge45 9.75 4.24 14.13; Ge46 12.79 7.28 14.04; Ge47 9.94 9.89 13.98; Ge49 6.31 4.91 14.84; Ge50 8.85 8.03 15.13; Ge53 10.73 6.35 15.00; Ge55 12.06 10.51 15.05; Br73 7.69 8.55 17.09; Br74 11.24 8.56 17.25", "the surface after the step": "Ge34 5.69 8.49 12.73; Ge37 8.54 5.71 12.52; Ge38 11.28 8.49 12.53; Ge39 8.48 11.28 12.69; Ge42 7.40 7.27 14.11; Ge45 9.91 4.27 14.07; Ge46 12.61 7.09 14.09; Ge47 9.61 9.58 14.12; Ge49 6.37 5.07 14.75; Ge53 10.57 6.30 15.29; Ge55 11.85 10.44 14.78"}, "notes_on_the_results": {"doubts": ["Another proposed path, which might be lower, came to nothing in DFT. It reacted in another way first."]}, "run_times": ["search for the lowest product with the learned potential PET-MAD and D3(BJ), 2 runs (74 atoms): 107 to 131 s each on 16 vCPUs (AMD EPYC, Intel Xeon).", "r²SCAN+rVV10 relaxation, with the learned potential PET-MAD choosing the steps, 12 runs (71 to 74 atoms): 41 to 262 s each on 16 vCPUs (AMD EPYC, Intel Xeon).", "r²SCAN+rVV10 single point, with a search for lower electronic states, 16 runs (71 to 74 atoms): 114 to 604 s each on 16 vCPUs (AMD EPYC, Intel Xeon).", "r²SCAN+rVV10 relaxation of a molecule in the DFT code, with the learned potential PET-MAD choosing the steps, 2 runs (2 to 3 atoms): 9 to 18 s each on 8 vCPUs (AMD EPYC).", "r²SCAN+rVV10 single point of a molecule in the DFT code, with a search for lower electronic states, 2 runs (2 to 3 atoms): 12 to 18 s each on 8 vCPUs (AMD EPYC).", "relaxations with the learned potential PET-MAD and D3(BJ) (74 atoms): 107 s on 8 vCPUs (AMD EPYC).", "search for the step's paths with the learned potential PET-MAD and D3(BJ) (74 atoms): 2,330 s on 16 vCPUs (Intel Xeon).", "starts for a second search with the learned potential PET-MAD and D3(BJ) (74 atoms): 140 s on 8 vCPUs (Intel Xeon).", "searches for saddles and their ends with a learned potential, and not DFT (74 atoms): 50 s on one shared H100.", "single points on a second search's paths with the learned potential PET-MAD and D3(BJ) (74 atoms): 64 s on 4 vCPUs (AMD EPYC).", "r²SCAN+rVV10 search for saddles and their ends in the DFT code, with the learned potential PET-MAD choosing the steps (74 atoms): 5,208 s on 16 vCPUs (AMD EPYC).", "first guesses at the step's saddles with the learned potential PET-MAD and D3(BJ) (74 atoms): 197 s on 16 vCPUs (Intel Xeon).", "relaxations with a learned potential, and not DFT (71 atoms): 4 s on one shared H100.", "checks of the proposed structures with the learned potential PET-MAD and D3(BJ) (74 atoms): 22 s on 8 vCPUs (AMD EPYC).", "rev-vdW-DF2 single point of a molecule in the DFT code, with a search for lower electronic states (3 atoms): 11 s on 8 vCPUs (AMD EPYC).", "RPBE single point of a molecule in the DFT code, with a search for lower electronic states (3 atoms): 6 s on 8 vCPUs (AMD EPYC).", "HSE06-D3(BJ) single point of a molecule in the DFT code, with a search for lower electronic states (3 atoms): 12 s on 8 vCPUs (AMD EPYC).", "rev-vdW-DF2 single point, with a search for lower electronic states (74 atoms): 82 s on 16 vCPUs (AMD EPYC).", "RPBE single point, with a search for lower electronic states (74 atoms): 75 s on 16 vCPUs (AMD EPYC).", "HSE06-D3(BJ) single point, with a search for lower electronic states (74 atoms): 21 s on one H200.", "rev-vdW-DF2 single points on 2 structures in the DFT code, with a search for lower electronic states (74 atoms): 160 s on 16 vCPUs (AMD EPYC).", "RPBE single points on 2 structures in the DFT code, with a search for lower electronic states (74 atoms): 142 s on 16 vCPUs (AMD EPYC).", "HSE06-D3(BJ) single points on 2 structures in the DFT code, with a search for lower electronic states (74 atoms): 45 s on one H200.", "r²SCAN+rVV10 force constants by finite differences in the DFT code, 3 runs (71 to 74 atoms): 528 to 750 s each on 16 vCPUs (AMD EPYC).", "r²SCAN+rVV10 force constants by finite differences in the DFT code (3 atoms): 32 s on 8 vCPUs (AMD EPYC)."]}